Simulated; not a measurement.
{"formula": "RbH2SeI", "space_group": "Pmma", "property": "refractive index and optical absorption", "method": {"name": "r²SCAN+rVV10 by independent particles, moved to HSE06's gap, without excitons, local fields, phonons or spin–orbit coupling", "program": "dft", "known_error": "In our tests on 54 crystals with direct gaps over 1.2 eV, it missed the refractive index measured below the gap by 3% on average, while Abbe numbers were about a quarter too high, and absorption near the edge was often only half the measured."}, "notes": ["Local fields would lower the index and the absorption most for light polarised perpendicular to its layers. In our tests on four layered semiconductors, that index less the one within the layers was 0.2 to 0.6 too high, so a large birefringence may be half the real one, and a small one many times too small or of the wrong sign. If p, d or f levels of I form a band edge, spin–orbit coupling mixes them, which can brighten a weak or forbidden transition, though not one that parity forbids, and can shrink the spread between polarisations.", "The remaining notes are on the crystal's structure and ground state.", "The gap in r²SCAN+rVV10 is typically 20 to 30% too narrow, by our tests.", "With spin–orbit coupling a gap in r²SCAN+rVV10 is usually too narrow, so it needn't be nearer the real one than the gap without."], "caution": "Some of these results are doubtful; see the notes after them.", "values": {"refractive_index_at_long_wavelengths": 1.75, "electronic_permittivity": 3.05, "refractive_index_at_589_nm": 1.79, "refractive_index_at_589_nm_by_polarisation": {"along a": 1.68, "along b": 1.84, "along c": 1.85}, "birefringence_at_long_wavelengths": 0.142, "birefringence_at_589_nm": 0.165, "abbe_number": 22, "onset_of_direct_absorption_at_1_per_μm_eV": 4.7, "onset_above_band_gap_eV": 0.14, "onset_of_direct_absorption_at_10_per_μm_eV": 5.23, "direct_absorption_at_589_nm_per_μm": 0, "efficiency_of_an_ideal_solar_cell_0.5_μm_thick_by_direct_absorption_percent": 0.0}, "structure": {"cell": {"a": 9.832, "b": 5.41, "c": 5.874}, "sites": [["Rb", "2a", 0, 0, 0], ["H", "4k", 0.25, 0.1976, 0.3616], ["Se", "2e", 0.25, 0, 0.5369], ["I", "2f", 0.25, 0.5, -0.0125]], "relaxed_in": "r²SCAN+rVV10", "starting_structure": "a calculated one, made by putting other elements into a structure from the Materials Project or the Crystallography Open Database and relaxing it with the learned potential PET-OMat"}, "ground_state": {"method": "r²SCAN+rVV10", "program": "dft", "energy_above_hull_meV_per_atom": 35, "magnetic_order": "none"}, "notes_on_the_results": {"notes": ["Every transition is moved up by 0.56 eV, which makes the least direct gap 4.56 eV, as in HSE06. That is also its band gap.", "The transition across r²SCAN+rVV10's least direct gap, at Γ, is weak: its Kane energy 2|p|²/m is 0.06 eV, as a mean over polarisations (0.17 along a, 0.00 along b and 0.00 along c). That is summed over the 2 transitions within about 0.03 eV of the lowest. The first transition at that point whose mean Kane energy is 1 eV or more lies 0.08 eV higher.", "Some polarisation reaches 1 per μm at 4.65 eV, and at 5.21 eV all of them do, a spread of 0.56 eV. By axis, it is first reached at 5.21 eV along a, 4.89 eV along b and 4.65 eV along c.", "Up to 12 eV, the mean ε₂, smoothed by 0.1 eV, has a peak of 6.6 at 5.8 eV.", "Spin–orbit coupling, which is left out, narrows the least direct gap by 0.20 eV, and may move the onsets by as much.", "The onsets share the error of HSE06's gap. In our tests on crystals other than halides to which it gave 4 to 6 eV, HSE06 missed 14 measured band gaps by 0.4 eV on average, nearly always too narrow, and 28 edges of absorption by as much, either way.", "The remaining notes are on the crystal's structure and ground state.", "The crystal's relaxation moved far from the starting structure."]}, "run_times": {"this_property": ["HSE06 single point with band energies (10 atoms, 18 k-points, bands at 5 k-points): 11 s on 16 vCPUs (AMD EPYC).", "r²SCAN+rVV10 single point with independent-particle optics (10 atoms, 75 k-points, 99 bands, k·p interpolation between the k-points): 50 s on 4 vCPUs (AMD EPYC).", "r²SCAN+rVV10 single point with independent-particle optics (10 atoms, 75 k-points, 1 k-point for the optics, 27 empty bands): 21 s on 4 vCPUs (AMD EPYC).", "Together these used 7.7 vCPU-minutes."]}}